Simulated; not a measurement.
{"formula": "C3H10HgI3N", "space_group": "P2_1/c", "property": "band gap", "method": {"name": "HSE06, without phonons or spin–orbit coupling, but for the values that name the coupling", "program": "dft", "known_error": "In our tests on 150 semiconductors to which it gave 1 to 4 eV, HSE06 missed the measured gap by 0.3 eV on average, and was up to about 1 eV too narrow in ionic ones."}, "notes": ["The change that spin–orbit coupling makes to the gap is from HSE06 made self-consistent with it.", "HSE06's band edges weren't searched for again with the coupling, so its gap with that may really be narrower.", "In our tests on 16 gaps under 4 eV, HSE06 with the coupling was 0.2 eV narrower than measured on average, and it can be 1 eV narrower in an ionic crystal."], "caution": "The crystal's structure or ground state is in some doubt; see the notes after the results.", "structure": {"cell": {"a": 8.807, "b": 15.478, "c": 8.609, "beta": 91.05}, "sites": [["N", "4e", 0.2197, 0.0422, 0.2515], ["H", "4e", 0.0584, 0.1039, 0.3915], ["H", "4e", 0.1252, 0.148, 0.1296], ["H", "4e", 0.1406, 0.0021, 0.1989], ["H", "4e", 0.1392, 0.0072, 0.4717], ["H", "4e", 0.2484, 0.1043, 0.4669], ["H", "4e", 0.2901, 0.1021, 0.0447], ["H", "4e", 0.3082, 0.1664, 0.2163], ["H", "4e", 0.3464, 0.5624, 0.8421], ["H", "4e", 0.3975, 0.5285, 0.6519], ["H", "4e", 0.4504, 0.036, 0.3164], ["Hg", "4e", 0.2522, 0.7153, 0.3038], ["C", "4e", 0.1615, 0.0661, 0.407], ["C", "4e", 0.237, 0.1205, 0.1527], ["C", "4e", 0.3645, 0.507, 0.7667], ["I", "4e", 0.0223, 0.6706, 0.7463], ["I", "4e", 0.2056, 0.5401, 0.3292], ["I", "4e", 0.467, 0.7325, 0.0419]], "relaxed_in": "r²SCAN+rVV10", "starting_structure": "a calculated one from the Materials Project"}, "values": {"band_gap_eV": 3.12, "gap_type": "direct", "valence_top_at": "Γ", "conduction_bottom_at": "Γ", "least_direct_gap_eV": 3.12, "band_gap_with_spin_orbit_eV": 2.86, "least_direct_gap_with_spin_orbit_eV": 2.86}, "ground_state": {"method": "r²SCAN+rVV10", "program": "dft", "energy_above_hull_meV_per_atom": 64, "band_gap_eV": 2.52, "band_gap_with_spin_orbit_eV": 2.29, "magnetic_order": "none"}, "notes_on_the_results": {"notes": ["The remaining notes are on the crystal's structure and ground state.", "The ground state's band edges weren't searched for again with spin–orbit coupling, so its gap with that may be too wide."]}, "run_times": {"this_property": ["HSE06 single point with band energies (72 atoms, 4 k-points, bands at 6 k-points): 74 s on 32 vCPUs (Intel Xeon).", "HSE06 single point (72 atoms, 4 k-points): 30 s on 32 vCPUs (Intel Xeon).", "HSE06+SOC single point (72 atoms, 4 k-points): 6.8 min on 32 vCPUs (Intel Xeon).", "Together these used 4.5 vCPU-hours."]}}